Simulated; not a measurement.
{"formula": "Mg5InSn2", "space_group": "Immm", "property": "Bader charges", "method": {"name": "r²SCAN, with Bader's analysis of the density", "program": "our DFT code", "known_error": "In our tests on over 100 crystals, our DFT code's and VASP's mean charges of an element differed by 0.01 e in the median, and by about 0.3 e at most, in perchlorates, where our DFT code's match a calculation with all the electrons."}, "notes": ["A Bader charge is not an oxidation state: in a salt it's usually smaller, and in an alloy it also counts how the atoms share the space.", "Our own script averages the atoms' charges, and gives any maximum of the density on a bond between two like atoms of a non-metal or metalloid to those atoms.", "Electrons between the atoms, as in an electride, count as an atom's unless the density has a maximum there.", "The values leave out spin–orbit coupling."], "caution": "Some of these results are doubtful; see the notes after them.", "structure": {"cell": {"a": 3.389, "b": 8.759, "c": 12.813}, "sites": [["Mg", "2a", 0, 0, 0], ["Mg", "8l", 0, 0.2593, 0.376], ["In", "2d", 0.5, 0, 0.5], ["Sn", "4i", 0, 0, 0.2358]], "relaxed_in": "r²SCAN", "starting_structure": "a calculated one from the Alexandria database"}, "values": {"mean_charges_e": {"Mg": null, "In": -0.99, "Sn": -2.19}, "mean_basin_volumes_Å3": {"Mg": 10.7, "In": 37.6, "Sn": 46.5}, "electrons_outside_the_atoms_per_formula_unit": null}, "ground_state": {"method": "r²SCAN", "program": "our DFT code", "energy_above_hull_meV_per_atom": 159, "magnetic_order": "none"}, "notes_on_the_results": {"notes": ["The density has maxima away from the nuclei, whose 0.59 electrons per formula unit belong to no atom.", "Some are so faint that a small change of the density could remove them. Mg has +1.19 e with them and about +1.07 without, so its charge is not settled.", "The basins leave out 3% of the cell, where the density is under 0.001 electrons per bohr³ or belongs to no atom."]}, "run_times": {"this_property": ["Our DFT code, r²SCAN single point with Bader charges (8 atoms, 540 k-points): 26 s on 4 vCPUs (Intel Xeon)."]}}